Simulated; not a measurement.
{"film": "Mo5Si3", "face": "Mo₅Si₃(110)", "precursor": "MoCl5", "co_reactants": ["SiH3N(CH3)2"], "about": "A calculated cycle of thermal atomic layer deposition (ALD), in growth on one face of the film itself, so it says nothing of nucleation on another material. Its values are calculated, and use a measurement only where they say so. The precursor and the process may never have been tried, and volatility wasn't calculated. * marks an adsorbed species, (g) a gas and (s) a solid. Formulas show which atoms are joined, and no multiple bonds.", "caveat": "In rev-vdW-DF2's tests of this slab with Cl, CO and an adatom, a finer k-mesh than the energies' moved an energy of adsorption by up to 0.01 eV (0.7%), a wider cell (where the site was the same) by 0.010 eV (0.5%), and more held layers by 0.11 eV (5.8%), where the percentages are of those energies' mean size.", "series": ["Thermal ALD on Mo₅Si₃(110) with SiH3N(CH3)2, in which the metal's precursor changes", "Thermal ALD on Mo₅Si₃(110) from MoCl5, in which the co-reactant changes", "Thermal ALD from MoCl5 and SiH3N(CH3)2, in which the film or its face changes"], "method": {"slab": "The slab was cut from the crystal at rev-vdW-DF2's lattice (a = 9.661, c = 4.905 Å), and is 6.8 Å thick, with its lowest 39% of atoms held and Si outermost. In rev-vdW-DF2 it had the lowest surface energy of 18 endings of 3 low-index faces that aren't polar, each in its smallest cell, at chemical potentials midway between those of the film's equilibria with its two neighbouring solids.", "dft": "Plane-wave PAW DFT in our DFT code. Each adsorbed fragment and each step was calculated alone on a slab about 11 to 14 Å wide. Learned potentials proposed poses and paths, and rev-vdW-DF2 gave the structures and the adsorbates' harmonic vibrations. r²SCAN+rVV10, optB88-vdW and RPBE are single points on those. optB88-vdW is close kin to rev-vdW-DF2, so their agreement shows little. RPBE has no dispersion, and can leave a molecule unbound on those structures, which acts as a false barrier to its landing, so its kinetics means little for bulky precursors.", "network": "The steps were listed by rule: the loss of each ligand, the scissions of small fragments, chosen transfers of H and of ligands, and the ways to volatile products. A step outside that list may be faster. A metal complex or silane that any of our cycles doses is taken only in the pose in which it lands, even where a step makes it on the face. Some have a form that is lower by 0.2 to about 2 eV, so such a step can be far too slow. A larger ligand breaks down only by the one or two routes that a rough search with the learned potential PET-MAD found easiest, and takes H in one order. That choice matters: for one Ru precursor, adding other cycles' carbon fragments cut the growth 7 to 600 times, and the precursor's own deposition thousands of times.", "rates": "Harmonic transition-state theory, on the adsorbates' own modes less a saddle's lowest, with those under 50 cm⁻¹ raised to that, and ideal gases with their full entropy. There's no tunnelling, and equivalent paths count once. Diffusion and a molecule's landing in its adsorbed state are assumed to have no barrier. An atom joins or leaves a solid, with no barrier, as a bare adatom. On a flat face a lone one usually lies well above the solid, so the last ligand may leave more easily at a real step or island. A metal atom can also do so with one of the face's O, as at a kink, and in a further run with one halogen. Either can give etching, which may or may not be real. Where DFT's layers of a compound film's own elements, or of Al or Zn, gather into islands, atoms also pass straight between those and the solids, which can speed etching as well as growth, though a step's values are a lone adatom's. Other atoms first have to leave theirs.", "simulation": "Our own mean-field rate equations, with 15 sites a nm² and nothing fitted to measurements, ran from the clean face for up to 100 cycles. Residues can go on building up for thousands, so even a growth that isn't marked as still changing may later fall, or stop. By-products never return, one with a metal, Si or B but no C or H leaves no faster than its vapour pressure in that functional allows (where it isn't also a reactant, and the calculated solids and 100 Pa of O2 can make it up; RPBE's is often many powers of ten above the others', and can give false etching), and the face keeps its structure. In a cycle, residues stay on top and block the face, and a solid that their chemical potentials favour is only noted. The precursor was also run by itself, on the steps that all its cycles on this face share, and once more with its metal's carbides, nitrides, oxides and phosphides free to grow and one atomic layer of the film within reach. Any carbon of its own can also become graphite, with no barrier, in a third such run, and in no other. In those three its own O, and its N except on a nitride, are crowded as its other fragments are. No other solid has a surface of its own, so the model can miss the growth of an oxide that ends a real window. The cycles ended sooner only where they repeated exactly, or were very slow to integrate. Any others are marked as still changing if their deposit varied by over 5% plus 0.005 atoms a nm² in the last 30, unless they swing. A swing's mean can depend on the time steps. The metal and each calculated compound of the film's two elements can grow, with no barrier to nucleation or to mixing, though a bare metal atom reaches a compound only through its pure solid, and one atomic layer of the earlier film can react in each cycle, or in the whole of a reactant's run by itself. Many windows rest on that depth. Si or B that nothing takes up stays adsorbed, so its dose limits itself by assumption. Bare foreign adatoms that are under 1e-20 a site name no solid, unless the face also holds islands of them, or bare carbon chains.", "crowding": "A fragment's binding weakens as in DFT's layers of it, or of one with the same two or more atoms other than H, and steeply beyond the densest, which a small cell can make too sharp for a large ligand. Any other, and NH3, is raised by the layer's spreading pressure times its van der Waals footprint, and if it's volatile by at most its binding. Any attraction in DFT's layers is left out, unless single atoms gather into islands. A gas with a calculated vapour pressure counts as volatile above 1e-4 Pa, a sharp switch that can itself start or stop the growth. Only this cycle's own layers lend their curves, so another cycle on this face may crowd the same fragment differently. A molecule that may lie on top of the layer takes almost no room, so one that evaporates slowly can pile up past a layer. A metal complex's saddle is raised as its reactants are, and any other by the mean of its two sides. There are no hydrogen bonds between unlike species, so NH3 and H2O are hindered too much. In 5678 of our rev-vdW-DF2 calculations of a fragment or a saddle in a layer of another, made after this rule was chosen, the mean rise was 0.52 eV, and 0.80 eV by this rule, whose mean error was 0.50 eV (77% of the rises' mean size). 40% of those layers were of O, CO, Cl or F, and 75% on pure metals. A full layer can jam, since a step's products need their whole size in it, which can give a false lack of growth. Growth can be very sensitive to those sizes: making one residue 7% smaller cut one cycle's a hundredfold, and giving fragments that differ only in H their own sizes, in place of one, moved some onsets by over 200 K, in several functionals alike. The model also assumes that H crowds only H, that bare metal atoms crowd only each other, that a co-reactant's own O, N, halogen, Si, B, Al or Zn species crowd only each other (but for O beside a halide or oxide precursor), and that all the rest crowd each other. In DFT's layers those groups do crowd each other. The assumption stands in for a real layer's defects and for reactions on top of it, so the groups' amounts can add up to more than a real face holds. One further run has a single group. Where a layer was calculated in two cells, and its lone fragment binds more strongly in the wider one than in the narrower, that gain is left out, as is any smaller repulsion."}, "checks_against_measurements": ["This model missed our pass mark against published processes (70% of each outcome right, and temperatures within 50 K, better than guessing their median and 75% in order). So did an earlier version, whose cases guided its changes. It ran at its own doses, on flat faces, and is fitted to no case, but wasn't built blind to any. Growth counted, self-limited or not, at any temperature that the paper tried, unless one foreign solid stayed favoured. The figures are rev-vdW-DF2's. Its new cases are too few for a pass. Of 6 processes that grew the metal, it grew it in 3, but all of those are just old cases with one more dose. In 6 that grew an oxide or a nitride, it grew no metal, but nothing else either. For 7 precursors, its temperatures of decomposition were a mean 219 K from the published ones (42% of the absolute temperature; +162 K with its sign), or 120 K (23%; +40 K) if their carbon can become graphite, against 85 K for guessing their median. Many of the published ones are only upper bounds, and one is disputed. On the old cases, which are no test of the changes, it grew the metal in 19 of the 24 that did (RPBE in 4, and rev-vdW-DF2 in 2 if every adsorbate crowds every other), and wrongly in 3 of the 11 that didn't. It was off by 78 K (16%; +58 K) in 18 lowest reported temperatures of growth, against 47 K for guessing, and by 267 K (50%; +255 K) in 8 of decomposition, or 126 K (24%; +37 K) with graphite, against 86 K. Temperatures outside 50 to 650 °C count as those ends, and without graphite 9 of the 15 precursors didn't decompose below 650 °C. Most of the processes that grew the metal burn the ligands of Ru, Rh or Ir, and none confirms the model's growth from a chloride, or of a silicide or an aluminide.", "The model also missed our pass mark on published processes for Co, Cu, Ni, Pt, W and four nitrides, with no silicide or aluminide among them. They were listed beforehand, but the model was then changed after runs on closely related cycles, and a few weren't calculated. In rev-vdW-DF2 it grew the metal in 13 of 15 that did (7 if every adsorbate crowds every other, and 4 in RPBE), though two of those were only a Cu precursor's own decomposition. The count stayed at 13 until more of nitrogen's steps were added, which made it 14, but that came after these results had been seen, so the gain is no test. It grew the metal in just 2 of 12 more that had been set aside as poorer tests. It grew a conducting nitride in 2 of 10 that did, and only from 450 °C. Of 28 that gave an oxide, another nitride or nothing, it wrongly grew the conductor in 11 (4 with that crowding), and nothing in 14. With O₂ or O₃ as the only co-reactant, all 12 processes of Co, Cu, Ni and W really gave oxides, but it gave the metal in 7. It was off by a mean 122 K (23% of the absolute temperature; +89 K with its sign) in 11 lowest reported temperatures of growth, most of all on the nitrides, against 79 K for guessing their median. In 11 temperatures of decomposition, many only bounds and none on Cu or Ni, it was off by 264 K (51%; +264 K), or 135 K (26%; +84 K) with graphite, against 66 K. Those figures count as 650 °C the 2 that didn't grow below that, and the 7 that didn't decompose (1 with graphite).", "Against the tabulated enthalpies of 26 whole reactions of 12 precursors (halides, carbonyls and RuO₄), for each molecule of precursor, the mean absolute error was 1.57 eV (47% of the mean size) in rev-vdW-DF2, 1.59 (47%) in r²SCAN+rVV10, 1.94 (57%) in optB88-vdW and 1.76 (52%) in RPBE. Every one was too far uphill in every method, so the methods' spread doesn't show this error. VASP repeated three of them in all but RPBE, and was a further 0.05 to 0.36 eV uphill (2% to 13% of the error). In rev-vdW-DF2, 93 differences between them of over 0.3 eV (5.1 on average) were 15% off, and 95% had the right sign. So rev-vdW-DF2 missed our pass mark (0.5 eV and 15%). For 3 that burn two precursors' ligands, the mean absolute error was 5.53 eV (8.9% of the mean size) in rev-vdW-DF2, 4.46 (7.1%) in r²SCAN+rVV10, 5.67 (9.1%) in optB88-vdW and 4.88 (7.8%) in RPBE. So rev-vdW-DF2 missed our pass mark (the same).", "Against 15 barriers of small molecules on Ru, Rh, Ir and NiAl, derived from measurements (three are those of functionals that match molecular beams, one of them RPBE), the mean absolute error was 0.41 eV (46% of the mean size) in rev-vdW-DF2, 0.50 (55%) in r²SCAN+rVV10, 0.35 (39%) in optB88-vdW and 0.16 (18%) in RPBE. On average rev-vdW-DF2 put the 7 from the gas 0.56 eV (77%) too low, the 5 splittings on the surface 0.29 eV (31%) too low and the 3 recombinations 0.28 eV (22%) too high. In rev-vdW-DF2, 29 differences between them of over 0.2 eV (0.87 on average) were 58% off, and 86% had the right sign. So rev-vdW-DF2 missed our pass mark (0.2 eV and 25%, with differences under 50% off and 85% right in sign). RPBE met it. Trends between faces are barely tested. No measured case had a halogen, a precursor or a large ligand, or was on Mo or a silicide.", "Against 9 binding energies of H, O and small molecules on Ru, Rh and Ir, derived from measurements, the mean absolute error was 0.33 eV (29% of the mean size) in rev-vdW-DF2, 0.49 (43%) in r²SCAN+rVV10, 0.33 (29%) in optB88-vdW and 0.29 (25%) in RPBE. In rev-vdW-DF2, all of them were too strong. RPBE's error is mostly that of NH₃ and two alkanes, which it binds too weakly or not at all. So rev-vdW-DF2 missed our pass mark (0.2 eV and 25%, with differences under 50% off and 85% right in sign). Trends between faces are barely tested. No measured case had a halogen, a precursor or a large ligand, or was on Mo or a compound."], "this_network": {"fragments": 72, "steps": {"with a saddle": 107, "with no saddle on their lowest proposed path": 1, "with an estimated top": 6, "dropped, since a fragment of theirs falls apart by itself": 1}, "layers": 17}, "how_steps_are_given": "All are for the bare face, and count from reactants that lie apart, so crowding changes them. A rate is the constant times each reactant's coverage, and a landing's is for one site at its dose's pressure. The lists of fastest steps rank only scissions, chosen transfers and desorption, and not additions or most other reverse steps, which may be faster.", "cycle": {"simulation": "rev-vdW-DF2's at 575 °C", "outcome": "self-limited growth, off the film's composition, with solid C favoured; a dose converts or removes nearly all of the main solid within reach, so the amounts may depend on that assumed depth", "doubt": "For its gases to leave at 575 °C, the model's crowding has to weaken their binding: Cl2's by at least 2.1 eV and Cl's by at least 1.3 eV. On a real face they may stay, or react in another way.", "route": "One closed route along that cycle's net flows, for one unit of MoSi2. Others run beside it, so its net reaction needn't be the balance.", "net": {"reaction": "MoCl5(g) + 9/2 SiH3N(CH3)2(g) → MoSi2(s) + 9/2 CH3NCH2(g) + 5/2 SiCl2(g) + 9 H2(g)", "electronic energy, and free energy at 200, 300 and 400 °C with each gas at 1 bar, in eV": {"rev-vdW-DF2": [5.05, -2.46, -3.78, -5.11], "r²SCAN+rVV10": [6.51, -1.0, -2.32, -3.65], "optB88-vdW": [5.64, -1.87, -3.19, -4.52], "RPBE": [4.23, -3.28, -4.6, -5.93]}, "by_other_methods": {"about": "Enthalpy at 298 K, partly from measurement. The gases and the solid's free atoms are in each method, in Gaussians, with rev-vdW-DF2's vibrations. It has no spin–orbit coupling, whose lowering of a heavy atom would put deposition further downhill. No rate or simulation uses it. Against the tabulated enthalpies of 12 reductions of gaseous halides and oxides by H₂, the mean absolute error was 0.46 eV (20% of the mean size) in ωB97M-V, 0.55 (23%) in ωB97M(2) and 0.35 (15%) in CCSD(T). So ωB97M-V missed our pass mark (0.5 eV and 15%). On the 26 reactions by which the slabs' methods were checked, the mean absolute error was 0.72 eV (21% of the mean size) in ωB97M-V, 0.85 (25%) in ωB97M(2) and 0.32 (9.4%) in CCSD(T). On the 3 that burn ligands, the mean absolute error was 1.68 eV (2.7% of the mean size) in ωB97M-V, 1.68 (2.7%) in ωB97M(2) and 0.32 (2.1%) in CCSD(T) (on the 1 that gave a value). No scored case had Rh or Ir.", "enthalpy_at_25_°C_eV": {"CCSD(T)": 3.09, "ωB97M-V": 3.21, "ωB97M(2)": 3.84}}}, "doses": [{"dose": "MoCl5", "sum": "MoCl5(g) + Si* → MoCl3* + SiCl2(g)", "steps": [{"step": "MoCl5(g) → MoCl5*", "rev-vdW-DF2": [-3.91, 0.0, 3.7, 3.6, 3.6], "r²SCAN+rVV10": [-4.12, 0.0, 3.7, 3.6, 3.6], "optB88-vdW": [-3.77, 0.0, 3.7, 3.6, 3.6], "RPBE": [-1.95, 0.0, 3.7, 3.6, 3.6]}, {"step": "MoCl5* → MoCl4* + Cl*, with no saddle by assumption", "note": "Many starts of MoCl5* fell apart as they relaxed on the learned potential PET-MAD, so the simulation lets it split and rejoin with no saddle, beside any path that has one. DFT didn't test that.", "reaction_energy_eV": {"rev-vdW-DF2": -1.13, "r²SCAN+rVV10": -1.15, "optB88-vdW": -1.16, "RPBE": -1.17}}, {"step": "MoCl4* → MoCl3* + Cl*, with no saddle by assumption", "note": "Many starts of MoCl4* fell apart as they relaxed on the learned potential PET-MAD, so the simulation lets it split and rejoin with no saddle, beside any path that has one. DFT didn't test that.", "reaction_energy_eV": {"rev-vdW-DF2": -1.36, "r²SCAN+rVV10": -1.41, "optB88-vdW": -1.38, "RPBE": -1.33}}, {"step": "Cl* + Si* → SiCl*", "rev-vdW-DF2": [0.14, 1.08, 1.7, 3.7, 5.1], "r²SCAN+rVV10": [0.13, 1.22, 0.1, 2.4, 4.0], "optB88-vdW": [0.09, 1.03, 2.2, 4.1, 5.4], "RPBE": [-0.01, 0.91, 3.4, 5.1, 6.3], "bonds_at_the_saddle": "Si–Cl 2.17 Å", "log10_prefactor": 13.1}, {"step": "SiCl* + Cl* → SiCl2*", "rev-vdW-DF2": [0.33, 1.11, 1.0, 3.1, 4.5], "r²SCAN+rVV10": [0.36, 1.24, -0.3, 1.9, 3.6], "optB88-vdW": [0.3, 1.1, 1.1, 3.2, 4.6], "RPBE": [0.22, 1.1, 1.1, 3.1, 4.6], "bonds_at_the_saddle": "Si–Cl 3.04 Å", "log10_prefactor": 12.8}, {"step": "SiCl2* → SiCl2(g)", "rev-vdW-DF2": [2.56, 2.56, -9.5, -5.0, -1.8], "r²SCAN+rVV10": [2.89, 2.89, -12.9, -7.8, -4.2], "optB88-vdW": [2.55, 2.55, -9.4, -4.9, -1.7], "RPBE": [1.82, 1.82, -1.6, 1.6, 3.8], "log10_prefactor": 17.6}]}, {"dose": "SiH3N(CH3)2", "sum": "MoCl3* + 9/2 SiH3N(CH3)2(g) → MoSi2(s) + 9/2 CH3NCH2(g) + 3/2 SiCl2(g) + 9 H2(g) + Si*", "steps": [{"step": "SiH3N(CH3)2(g) → SiH3N(CH3)2*", "times": "9/2", "rev-vdW-DF2": [-1.5, 0.0, 5.0, 4.9, 4.9], "r²SCAN+rVV10": [-1.64, 0.0, 5.0, 4.9, 4.9], "optB88-vdW": [-1.41, 0.0, 5.0, 4.9, 4.9], "RPBE": [-0.54, 0.0, 5.0, 4.9, 4.4]}, {"step": "SiH3N(CH3)2* → SiH2N(CH3)2* + H*", "times": "9/2", "note": "Its lowest proposed path had no saddle. Any further barrier is the height of a pose on that path over the lowest one.", "rev-vdW-DF2": [-0.7, 0.0, 13.0, 13.1, 13.1], "r²SCAN+rVV10": [-0.7, 0.0, 13.0, 13.0, 13.1], "optB88-vdW": [-0.73, 0.0, 13.0, 13.1, 13.1], "RPBE": [-0.73, 0.0, 13.0, 13.1, 13.1], "log10_prefactor": 13.1}, {"step": "SiH2N(CH3)2* → SiHN(CH3)2* + H*", "times": "9/2", "rev-vdW-DF2": [-0.18, 0.71, 6.0, 7.3, 8.2], "r²SCAN+rVV10": [-0.24, 0.68, 6.4, 7.5, 8.4], "optB88-vdW": [-0.11, 0.74, 5.7, 7.0, 7.9], "RPBE": [-0.15, 0.7, 6.2, 7.4, 8.3], "bonds_at_the_saddle": "Si–H 1.87 Å", "log10_prefactor": 13.5}, {"step": "SiHN(CH3)2* → SiN(CH3)2* + H*", "times": "9/2", "rev-vdW-DF2": [-0.37, 0.49, 8.3, 9.2, 9.8], "r²SCAN+rVV10": [-0.38, 0.51, 8.0, 8.9, 9.6], "optB88-vdW": [-0.38, 0.47, 8.5, 9.3, 9.9], "RPBE": [-0.4, 0.48, 8.4, 9.2, 9.8], "bonds_at_the_saddle": "Si–H 2.96 Å", "log10_prefactor": 13.4}, {"step": "SiN(CH3)2* → N(CH3)2* + Si*", "times": "3", "rev-vdW-DF2": [0.06, 1.08, 0.4, 2.3, 3.7], "r²SCAN+rVV10": [0.1, 1.19, -0.8, 1.4, 2.9], "optB88-vdW": [0.12, 1.08, 0.4, 2.3, 3.7], "RPBE": [0.41, 1.5, -4.1, -1.3, 0.6], "bonds_at_the_saddle": "N–Si 2.24 Å", "log10_prefactor": 11.9}, {"step": "MoCl3* → MoCl2* + Cl*", "rev-vdW-DF2": [-0.23, 0.62, 5.7, 6.8, 7.6], "r²SCAN+rVV10": [-0.28, 0.63, 5.5, 6.7, 7.5], "optB88-vdW": [-0.21, 0.65, 5.3, 6.5, 7.4], "RPBE": [-0.06, 0.66, 5.2, 6.4, 7.3], "bonds_at_the_saddle": "Mo–Cl 3.94 Å", "log10_prefactor": 12.3}, {"step": "MoCl2* → MoCl* + Cl*", "rev-vdW-DF2": [0.26, 1.24, 0.5, 2.8, 4.4], "r²SCAN+rVV10": [0.31, 1.38, -1.1, 1.5, 3.3], "optB88-vdW": [0.2, 1.19, 1.0, 3.2, 4.7], "RPBE": [-0.13, 0.89, 4.2, 5.9, 7.0], "bonds_at_the_saddle": "Mo–Cl 3.25 Å", "log10_prefactor": 13.7}, {"step": "MoCl* → Mo* + Cl*", "rev-vdW-DF2": [0.59, 1.43, -3.2, -0.5, 1.4], "r²SCAN+rVV10": [0.63, 1.49, -3.7, -1.0, 1.0], "optB88-vdW": [0.61, 1.47, -3.5, -0.8, 1.1], "RPBE": [0.8, 1.59, -4.8, -1.8, 0.2], "bonds_at_the_saddle": "Mo–Cl 3.58 Å", "log10_prefactor": 12.1}, {"step": "SiN(CH3)2* + Cl* → SiClN(CH3)2*", "times": "3/2", "rev-vdW-DF2": [0.53, 1.04, 2.0, 3.9, 5.2], "r²SCAN+rVV10": [0.58, 1.18, 0.5, 2.7, 4.2], "optB88-vdW": [0.51, 1.03, 2.1, 4.0, 5.3], "RPBE": [0.55, 1.03, 2.1, 4.0, 5.4], "bonds_at_the_saddle": "Si–Cl 2.89 Å", "log10_prefactor": 13.1}, {"step": "SiClN(CH3)2* + Cl* → SiCl2N(CH3)2*", "times": "3/2", "rev-vdW-DF2": [0.5, 0.97, 1.1, 3.0, 4.2], "r²SCAN+rVV10": [0.5, 1.02, 0.5, 2.4, 3.8], "optB88-vdW": [0.49, 0.99, 0.8, 2.7, 4.0], "RPBE": [0.67, 1.1, -0.3, 1.8, 3.2], "bonds_at_the_saddle": "Si–Cl 2.65 Å", "log10_prefactor": 11.5}, {"step": "SiCl2N(CH3)2* → N(CH3)2* + SiCl2*", "times": "3/2", "rev-vdW-DF2": [-0.5, 0.6, 7.8, 8.9, 9.7], "r²SCAN+rVV10": [-0.49, 0.67, 7.1, 8.3, 9.2], "optB88-vdW": [-0.49, 0.62, 7.6, 8.7, 9.5], "RPBE": [-0.6, 0.36, 10.4, 11.1, 11.5], "bonds_at_the_saddle": "N–Si 2.84 Å", "log10_prefactor": 14.2}, {"step": "N(CH3)2* → CH3NCH2* + H*", "times": "9/2", "rev-vdW-DF2": [-0.28, 1.46, -1.0, 1.5, 3.2], "r²SCAN+rVV10": [-0.34, 1.46, -1.1, 1.4, 3.2], "optB88-vdW": [-0.23, 1.58, -2.3, 0.4, 2.3], "RPBE": [-0.11, 1.4, -0.4, 2.0, 3.7], "bonds_at_the_saddle": "C–H 1.42 Å", "log10_prefactor": 14.3}, {"step": "CH3NCH2* → CH3NCH2(g)", "times": "9/2", "rev-vdW-DF2": [2.3, 2.3, -5.1, -1.0, 1.9], "r²SCAN+rVV10": [2.45, 2.45, -6.7, -2.4, 0.7], "optB88-vdW": [2.28, 2.28, -4.9, -0.9, 2.0], "RPBE": [1.19, 1.19, 6.8, 8.8, 10.2], "log10_prefactor": 19.2}, {"step": "SiCl2* → SiCl2(g)", "times": "3/2", "values": "as above"}, {"step": "2 H* → H2*", "times": "9", "note": "Its top is the highest of several saddles.", "rev-vdW-DF2": [1.01, 1.18, 2.1, 4.3, 6.0], "r²SCAN+rVV10": [1.17, 1.29, 0.9, 3.4, 5.2], "optB88-vdW": [0.96, 1.14, 2.5, 4.7, 6.3], "RPBE": [0.86, 1.11, 2.8, 5.0, 6.5], "bonds_at_the_saddle": "H–H 0.76 Å", "log10_prefactor": 14.8}, {"step": "H2* → H2(g)", "times": "9", "rev-vdW-DF2": [0.06, 0.06, 11.4, 11.4, 11.3], "r²SCAN+rVV10": [0.05, 0.05, 11.5, 11.4, 11.4], "optB88-vdW": [0.07, 0.07, 11.3, 11.2, 11.2], "RPBE": [-0.01, 0.0, 12.2, 12.0, 11.8], "log10_prefactor": 11.9}, {"step": "Mo* → Mo(s)", "reaction_energy_eV": {"rev-vdW-DF2": -1.62, "r²SCAN+rVV10": -1.6, "optB88-vdW": -1.6, "RPBE": -1.41}}, {"step": "3 Mo(s) + Si* → Mo3Si(s)", "times": "1/3", "reaction_energy_eV": {"rev-vdW-DF2": -1.43, "r²SCAN+rVV10": -1.61, "optB88-vdW": -1.33, "RPBE": -1.43}}, {"step": "1/5 Mo3Si(s) + Si* → 3/5 MoSi2(s)", "times": "5/3", "reaction_energy_eV": {"rev-vdW-DF2": -0.79, "r²SCAN+rVV10": -0.86, "optB88-vdW": -0.73, "RPBE": -0.77}}]}]}, "competing_reactions": {"fastest_steps_of_each_reactant_and_ligand": {"MoCl5*": [{"step": "MoCl5* → MoCl4* + Cl*, with no saddle by assumption", "values": "as above"}, {"step": "MoCl5* → MoCl4* + Cl*", "rev-vdW-DF2": [-1.13, 0.13, 11.6, 11.8, 12.0], "r²SCAN+rVV10": [-1.15, 0.13, 11.5, 11.8, 12.0], "optB88-vdW": [-1.16, 0.12, 11.7, 12.0, 12.1], "RPBE": [-1.17, 0.08, 12.1, 12.2, 12.3], "bonds_at_the_saddle": "Mo–Cl 2.99 Å", "log10_prefactor": 13.0}, {"step": "MoCl5* + Si* → MoCl4* + SiCl*", "note": "In DFT further bonds parted beyond its top.", "rev-vdW-DF2": [-0.99, 1.08, 1.6, 3.6, 5.0], "r²SCAN+rVV10": [-1.02, 1.15, 0.7, 2.9, 4.4], "optB88-vdW": [-1.07, 1.05, 1.8, 3.8, 5.2], "RPBE": [-1.18, 1.04, 1.9, 3.9, 5.2], "bonds_at_the_saddle": "Mo–Cl 4.17 Å, Cl–Si 2.17 Å", "log10_prefactor": 13.0}, {"step": "MoCl5* → MoCl5(g)", "rev-vdW-DF2": [3.91, 3.91, -21.5, -14.5, -9.5], "r²SCAN+rVV10": [4.12, 4.12, -23.8, -16.3, -11.1], "optB88-vdW": [3.77, 3.77, -20.0, -13.2, -8.4], "RPBE": [1.95, 1.95, -0.6, 2.8, 5.2], "log10_prefactor": 19.9}], "SiH3N(CH3)2*": [{"step": "SiH3N(CH3)2* → SiH2N(CH3)2* + H*", "values": "as above"}, {"step": "SiH3N(CH3)2* → N(CH3)2* + SiH3*", "note": "In DFT further bonds parted beyond its top.", "rev-vdW-DF2": [-0.88, 0.52, 6.0, 7.0, 7.7], "r²SCAN+rVV10": [-0.83, 0.58, 5.3, 6.4, 7.2], "optB88-vdW": [-0.94, 0.49, 6.3, 7.2, 7.9], "RPBE": [-0.58, 0.64, 4.7, 5.9, 6.7], "bonds_at_the_saddle": "N–Si 2.43 Å", "log10_prefactor": 11.5}, {"step": "SiH3N(CH3)2* → SiH3N(CH3)2(g)", "rev-vdW-DF2": [1.5, 1.5, 1.9, 4.6, 6.5], "r²SCAN+rVV10": [1.64, 1.64, 0.4, 3.3, 5.4], "optB88-vdW": [1.41, 1.41, 2.9, 5.4, 7.1], "RPBE": [0.54, 0.54, 12.2, 13.0, 13.1], "log10_prefactor": 17.8}]}, "the_precursor_alone": {"gases_given_off_less_taken_up_per_nm2": {"MoCl4(g)": 2600, "MoCl5(g)": -2600, "Cl2(g)": 1300, "SiCl4(g)": 5.6, "Cl(g)": 0.021}, "left_on_each_nm2": {"Cl*": 7.2}, "doubt": "On a real face they may stay, or react in another way.", "one_of_its_routes": "MoCl5(g) → MoCl4(g) + 1/2 Cl2(g)", "steps": [{"step": "MoCl5(g) → MoCl5*", "values": "as above"}, {"step": "MoCl5* → MoCl4* + Cl*, with no saddle by assumption", "values": "as above"}, {"step": "MoCl4* → MoCl4(g)", "rev-vdW-DF2": [3.63, 3.63, -19.1, -12.5, -7.9], "r²SCAN+rVV10": [3.53, 3.53, -18.0, -11.6, -7.2], "optB88-vdW": [3.48, 3.48, -17.5, -11.2, -6.8], "RPBE": [1.77, 1.77, 0.8, 3.9, 6.0], "log10_prefactor": 19.4}, {"step": "2 Cl* → Cl2(g)", "times": "1/2", "note": "No minimum was found for Cl2*, whose pieces stand for it.", "rev-vdW-DF2": [4.95, 4.95, -36.1, -27.0, -20.7], "r²SCAN+rVV10": [5.28, 5.28, -39.6, -30.0, -23.2], "optB88-vdW": [5.01, 5.01, -36.7, -27.6, -21.2], "RPBE": [4.1, 4.1, -27.1, -19.6, -14.4], "log10_prefactor": 16.5}]}, "by_thermodynamics": {"MoCl5": {"reaction": "19/16 Mo5Si3(s) + MoCl5(g) → 37/16 Mo3Si(s) + 5/4 SiCl4(g)", "electronic energy, and free energy at 200, 300 and 400 °C with each gas at 1 bar, in eV": {"rev-vdW-DF2": [-2.27, -2.26, -2.26, -2.26], "r²SCAN+rVV10": [-2.4, -2.4, -2.39, -2.39], "optB88-vdW": [-2.25, -2.24, -2.24, -2.23], "RPBE": [-2.17, -2.16, -2.16, -2.16]}}, "SiH3N(CH3)2": {"reaction": "0.6071 Mo5Si3(s) + SiH3N(CH3)2(g) → 1.036 MoSi2(s) + 1/4 Si3N4(s) + 2 MoC(s) + 9/2 H2(g)", "electronic energy, and free energy at 200, 300 and 400 °C with each gas at 1 bar, in eV": {"rev-vdW-DF2": [-1.51, -3.78, -4.09, -4.43], "r²SCAN+rVV10": [-1.34, -3.61, -3.93, -4.26], "optB88-vdW": [-1.42, -3.69, -4.01, -4.34], "RPBE": [-0.29, -2.55, -2.87, -3.2]}}}, "decomposition_in_the_gas": {"method": "Single points in Gaussian bases in our DFT code, on PBE0-D3(BJ) structures, for the single steps that a search with the learned potential OrbMol-v2 found likeliest. Saddles have transition-state theory's rates, and bonds that break without one a ceiling, from rejoining at every collision. Surfaces, chains and routes of several steps aren't counted, and can be far faster. Against 5 measured rates of silanes' and aluminium alkyls' eliminations at high pressure, the rates were off by a mean factor of 18.1 in ωB97M-V, 19.8 in PBE0-D3(BJ) and 86.0 in r²SCAN-D4. So ωB97M-V missed our pass mark (tenfold, with differences under 50% off and 85% right in sign). No transition metal's rate was checked, nor the slowing at low pressure. These rates aren't in the simulation.", "MoCl5": {"fastest_at_400_°C": "MoCl5 → MoCl4 + Cl", "log10 of a ceiling on the calculated channels' forward rate per second at 200, 300 and 400 °C": {"ωB97M-V": [-2.2, 0.4, 2.0], "PBE0-D3(BJ)": [-3.7, -0.8, 1.1], "r²SCAN-D4": [-5.9, -2.4, -0.1], "ωB97M(2)": [-4.0, -1.0, 0.9], "CCSD(T)": [-3.0, -0.3, 1.5]}}, "SiH3N(CH3)2": {"fastest_at_400_°C": "SiH3N(CH3)2 → SiHN(CH3)2 + H2", "log10 of the calculated channels' forward rate per second at 200, 300 and 400 °C": {"ωB97M-V": [-14.8, -9.8, -6.3], "PBE0-D3(BJ)": [-13.4, -8.7, -5.3], "r²SCAN-D4": [-12.9, -8.3, -4.9], "ωB97M(2)": [-15.8, -10.6, -7.0], "CCSD(T)": [-15.0, -10.0, -6.5]}}}}, "simulated_growth": {"about": "Simulated every 25 °C. Growth is the metal's atoms a nm² in the last cycle, and counts from 0.15. That deposit may then still be changing, by tenfold or more. What one reactant deposits otherwise is named at about that share, and etching is a net loss of the metal. Such rates assume an endless supply of gas. Self-limited growth needn't be saturated, since the cycle may clear the residues that stop a reactant by itself. A window is where growth is self-limited, the metal's share of the deposit is within 9 at.% of the film's, the precursor doesn't go on depositing with its residues, and no foreign solid is named. One is named only if it's favoured at the end of every dose (in unlimited growth, of the precursor's), among the elements and the incomplete set of compounds, nearly all binary, that were calculated. The face also has to hold over one atom a nm² of each of its foreign elements, even if only in whole ligands, so a solid may be favoured within a window too. Of several, the one that gains most for each of its atoms is named, though another may be more stable. Where the cycles swing, and no solid passes that test in all of them, one that passes it in over half of them is named. All four functionals put every checked deposition from a halide, a carbonyl or RuO4 too far uphill, by about half of its enthalpy's mean size, so a lack of growth, or etching, may be false even where they agree.", "rev-vdW-DF2": {"Mo in a cycle": [0, 0, 0, 0, 0, 0, 0], "Si in a cycle": [0, 0, 0, 0, 0, 0, 0], "Mo from the precursor alone": [0, 0, 0, 0, 0, 0, 0], "where_the_layer_swings_from_cycle_to_cycle_so_that_the_last_ones'_mean_is_given": "650 °C", "at_400_°C_where_the_cycles_give_no_growth": {"left_on_each_nm2": {"Si*": 18, "CHC*": 2.0, "C*": 0.15, "CH*": 0.14}}}, "r²SCAN+rVV10": {"°C": [100, 150, 200, 250, 300, 350, 400], "Mo in a cycle": [0, 0, 0, 0, 0, 0, 0], "Si in a cycle": [-0.012, 0, 0, 0, 0, 0, 0], "Mo from the precursor alone": [0, 0, 0, 0, 0, 0, 0], "where_the_film_loses_almost_only_Si,_which_can't_last": "100 °C", "at_400_°C_where_the_cycles_give_no_growth": {"left_on_each_nm2": {"Si*": 18, "CHC*": 2.2, "CH*": 0.91, "C*": 0.073}}}, "optB88-vdW": {"°C": [100, 150, 200, 250, 300, 350, 400], "Mo in a cycle": [0, 0, 0, 0, 0, 0, 0], "Si in a cycle": [0, 0, -0.012, 0, 0, 0, 0], "Mo from the precursor alone": [0, 0, 0, 0, 0, 0, 0], "where_the_film_loses_almost_only_Si,_which_can't_last": "175 to 200 °C", "where_the_layer_swings_from_cycle_to_cycle_so_that_the_last_ones'_mean_is_given": "125 and 650 °C", "at_400_°C_where_the_cycles_give_no_growth": {"left_on_each_nm2": {"Si*": 14, "CN*": 0.84, "CHC*": 0.81, "C*": 0.11}}}, "RPBE": {"°C": [100, 150, 200, 250, 300, 350, 400], "Mo in a cycle": [0, 0, 0, 0, 0, 0, -0.064], "Si in a cycle": [0, -0.0059, 0, 0, 0, 0, -0.038], "Mo from the precursor alone": [0, 0, 0, 0, 0, 0, -0.065], "where_the_film_loses_almost_only_Si,_which_can't_last": "150 °C", "where_the_layer_swings_from_cycle_to_cycle_so_that_the_last_ones'_mean_is_given": "50 °C", "at_400_°C_where_the_cycles_give_no_growth": {"left_on_each_nm2": {"Si*": 13, "Cl*": 0.55}}}, "rev-vdW-DF2, if every adsorbate crowds every other": {"50 to 325 °C": "no growth of Mo5Si3, with solid MoCl2 favoured", "350 to 425 °C": "no growth of Mo5Si3", "450 to 525 °C": "no growth of Mo5Si3; a dose converts or removes nearly all of the main solid within reach, so the amounts may depend on that assumed depth", "550 to 650 °C": "etching; a dose converts or removes nearly all of the main solid within reach, so the amounts may depend on that assumed depth"}, "rev-vdW-DF2, if a metal atom can join or leave the film with one halogen, as at a kink": {"50 to 100 °C": "no growth of Mo5Si3", "125 to 275 °C": "no growth of Mo5Si3, with solid C favoured", "300 to 325 °C": "no growth of Mo5Si3, with solid C favoured; a dose converts or removes nearly all of the main solid within reach, so the amounts may depend on that assumed depth", "350 to 650 °C": "etching, with solid C favoured; a dose converts or removes nearly all of the main solid within reach, so the amounts may depend on that assumed depth"}}, "one_simulated_cycle": {"about": "Cycle 34 of rev-vdW-DF2's simulation at 575 °C, on each nm². Only the largest amounts are given.", "doses": [{"dose": "MoCl5", "gases_given_off_less_taken_up": {"MoCl5(g)": -17000, "MoCl4(g)": 17000, "Cl2(g)": 8500, "SiCl2(g)": 22, "Cl(g)": 8.0, "SiCl4(g)": 5.6, "HCl(g)": 0.16}, "left_after_its_purge": {"Cl*": 2.2, "C*": 2.0, "C2*": 0.72, "MoCl3*": 0.66}, "change_in_solids": {"MoSi2(s)": -5.0, "Mo(s)": 4.6}}, {"dose": "SiH3N(CH3)2", "gases_given_off_less_taken_up": {"H2(g)": 78, "SiH3N(CH3)2(g)": -31, "CH3NCH2(g)": 20, "HCN(g)": 11, "C2H2(g)": 5.5, "SiCl2(g)": 2.1, "HN(CH3)2(g)": 0.07}, "left_after_its_purge": {"Si*": 18, "C2*": 1.3, "C*": 0.47, "CHC*": 0.17, "Cl*": 0.051}, "change_in_solids": {"MoSi2(s)": 5.3, "Mo(s)": -4.6}}]}, "simulated_window_up_to_400_°C": {"rev-vdW-DF2": "none", "r²SCAN+rVV10": "none", "optB88-vdW": "none", "RPBE": "none", "agreement": "No functional has one.", "rev-vdW-DF2, if every adsorbate crowds every other": "none", "rev-vdW-DF2, if a metal atom can join or leave the film with one halogen, as at a kink": "none"}}